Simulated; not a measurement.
{"formula": "RhPdAuSn", "space_group": "Pmmm", "property": "relaxed structure and formation energy", "method": {"name": "r²SCAN", "program": "dft", "known_error": "On alloys and other crystals with few anions or none in our tests, it missed measured formation enthalpies by 0.05 eV per atom and volumes by 1.5% on average. Its competing phases and elements may have used any of our builds. Put on one zero, their energies agreed within 0.13 meV per atom in nine of ten, but about one magnetic run in fifty ended in another state."}, "notes": ["A learned potential took the relaxation's first steps, and DFT finished it. No distortion of lower symmetry was looked for, except any that an order of spins or orbitals brings, so the crystal may be unstable against one.", "The values with spin–orbit coupling rest on a further run, with no atom moved. All the others leave it out.", "The hull is built from a list of measured and predicted phases of these elements, in the same method. Most of those were relaxed by a learned potential and then loosely by DFT, which in a few left the potential's cell as it was.", "In our tests the cohesive energies of 22 transition metals missed by 0.4 eV per atom on average, and a compound carries its elements' errors in proportion.", "The states at the Fermi level are averaged over about 0.1 eV.", "The formation energy is relative to fcc Rh, fcc Pd (ferromagnetic in r²SCAN, unlike the real metal; the moments lower that metal by about 10 meV per Pd atom), fcc Au and grey Sn.", "Our list of phases has no other structure of this formula, so none was compared.", "r²SCAN puts grey tin, the reference for Sn, about 0.1 eV per atom too far below white tin, the metal (against the real difference in Mehl et al., arXiv:2010.07168). So a metal's formation energy can be about 0.1 eV too high for each Sn atom, as our fit to measured intermetallics also finds, with a wide scatter. That changes its energy above the hull only where elemental Sn is a competing phase."], "values": {"formation_energy_eV_per_atom": -0.301, "energy_above_hull_meV_per_atom": 47, "cohesive_energy_eV_per_atom": 4.36, "band_gap_eV": 0.0, "states_at_fermi_level_per_eV_per_atom": 0.3, "unenhanced_sommerfeld_coefficient_mJ_per_K2_per_mol_of_atoms": 0.71, "density_g_per_cm3": 13.3, "volume_Å3_per_atom": 16.39, "magnetic_order": "none", "formation_energy_with_spin_orbit_eV_per_atom": -0.305, "band_gap_with_spin_orbit_eV": 0.0, "states_at_fermi_level_with_spin_orbit_per_eV_per_atom": 0.33, "dimensions_of_bonding": 3, "is_polar": false, "nearest_neighbours_Å": {"Pd–Au": 2.78, "Rh–Sn": 2.78}, "neighbours": {"Rh": "4 Sn at 2.78 Å, 4 Au at 2.85 Å and 4 Pd at 2.94 Å [cuboctahedron]", "Pd": "4 Au at 2.78 Å, 4 Sn at 2.85 Å and 4 Rh at 2.94 Å [cuboctahedron]", "Au": "4 Pd at 2.78 Å, 4 Rh at 2.85 Å and 4 Sn at 2.94 Å [cuboctahedron]", "Sn": "4 Rh at 2.78 Å, 4 Pd at 2.85 Å and 4 Au at 2.94 Å [cuboctahedron]"}, "shortest_distances_of_other_pairs_Å": {"Rh–Rh": 3.8, "Pd–Pd": 3.8, "Au–Au": 3.8, "Sn–Sn": 3.8}, "lowest_mixture_of_other_formulas": [{"formula": "RhPdSn", "space_group": "Pnma", "share_of_atoms": 0.75, "formation_energy_eV_per_atom": -0.463, "structure_is_from": "OQMD"}, {"formula": "Au", "share_of_atoms": 0.25}], "energy_above_that_mixture_meV_per_atom": 47}, "structure": {"cell": {"a": 3.798, "b": 4.071, "c": 4.241}, "sites": [["Rh", "1a", 0, 0, 0], ["Pd", "1g", 0, 0.5, 0.5], ["Au", "1d", 0.5, 0, 0.5], ["Sn", "1f", 0.5, 0.5, 0]], "relaxed_in": "r²SCAN", "before_relaxation": {"source": "a calculated one from the Alexandria database", "space_group": "Pmmm", "cell": {"a": 3.826, "b": 4.122, "c": 4.278}, "sites": [["Rh", "1a", 0, 0, 0], ["Pd", "1g", 0, 0.5, 0.5], ["Au", "1d", 0.5, 0, 0.5], ["Sn", "1f", 0.5, 0.5, 0]]}}, "notes_on_the_results": {"notes": ["No lower state came from starting with parallel spins."]}, "run_times": {"relaxation_and_ground_state": ["The learned potential PET-MAD, first guess at the structure, which DFT may not use (4 atoms): 11 s on 4 vCPUs (AMD EPYC).", "r²SCAN single point, 4 runs (4 atoms): from 8 s (128 k-points, spin-polarised) to 11 s (490 k-points, spin-polarised, light settings) on 4 vCPUs (AMD EPYC), summing to 37 s.", "r²SCAN relaxation (4 atoms, 560 k-points, 5 steps): 13 s on 4 vCPUs (AMD EPYC).", "r²SCAN relaxation (4 atoms, 3,168 k-points, 5 steps): 15 s on 16 vCPUs (AMD EPYC).", "r²SCAN single point with band energies, 3 runs (4 atoms, 672 k-points): from 8 s (bands at 36 k-points) to 14 s (bands at 524 k-points) on 4 vCPUs (AMD EPYC), summing to 31 s.", "r²SCAN single point with band energies (4 atoms, 672 k-points, bands at 1,712 k-points): 8 s on 16 vCPUs (AMD EPYC).", "r²SCAN single point with density of states (4 atoms, 2,304 k-points): 22 s on 4 vCPUs (AMD EPYC).", "r²SCAN+SOC single point with density of states (4 atoms, 2,304 k-points): 33 s on 16 vCPUs (AMD EPYC).", "Together these used 23 vCPU-minutes."]}}